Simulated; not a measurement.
{"series": "Permittivity and gap: Ruddlesden–Popper Sr₂TiO₄ with n times 1 La for Sr and 1 Al for Ti, in the lowest arrangement found, stress-free", "what_changes": "the share", "about": "These values are gathered from the members' own records, and the series may have further members that aren't given here. A pair of members is compared in the methods that have both. The methods disagree on it if two put it in opposite orders, each by more than any stated margin, and it's otherwise too close to tell if one is within that margin. Signs are counted likewise. A percentage is null where the mean size is within the margin. Agreement between methods doesn't show that they're right.", "quantities": [{"quantity": "1000 over the mean static permittivity", "methods_and_checks": [{"for": ["n = 0"], "about": "DFT in VASP at 0 K, in small ordered cells, from structures that the learned potential PET-MAD proposed. Each functional has its own relaxations. A ferroelectric cell's permittivity is that of one frozen domain. So a dopant or strain that makes it more polar can lower it here, and yet raise it at room temperature, by bringing the Curie point nearer. No such permittivity has a check against measurements. Of the checks against measurements that bear on such cells, r²SCAN+rVV10 passed 2 and missed 2, as the members' records say."}, {"for": ["n = 1 in 4 formula units, Sr₇LaTi₃AlO₁₆", "n = 2 in 4 formula units, Sr₆La₂Ti₂Al₂O₁₆"], "about": "DFT in VASP at 0 K, in small ordered cells, from structures that the learned potential PET-MAD proposed. Each functional has its own relaxations. A ferroelectric cell's permittivity is that of one frozen domain. So a dopant or strain that makes it more polar can lower it here, and yet raise it at room temperature, by bringing the Curie point nearer. No such permittivity has a check against measurements. Of the checks against measurements that bear on such cells, r²SCAN+rVV10 passed 2 and missed 3, as the members' records say. It missed the check of changes with doping and alloying. A doped cell is one arrangement in one shape of cell, either of which can decide the sign of a change."}], "members": [{"member": "n = 0", "r²SCAN+rVV10": 18.8, "PBEsol": 15.4, "LDA": 19.5}, {"member": "n = 1 in 4 formula units, Sr₇LaTi₃AlO₁₆", "note": "As the cell repeats, its added La and Al atoms form endless rows of sites under 4 Å apart. By formal charges, its ions' shifts give a polarisation in µC/cm² of 0.9 in r²SCAN+rVV10, 0.9 in PBEsol and 1 in the LDA. Its own record lists a doubt.", "r²SCAN+rVV10": 27.7, "PBEsol": 16.2, "LDA": 25.4}, {"member": "n = 2 in 4 formula units, Sr₆La₂Ti₂Al₂O₁₆", "note": "As the cell repeats, its added La and Al atoms form endless rows of sites under 4 Å apart.", "r²SCAN+rVV10": 41.6, "PBEsol": 33.9, "LDA": 39.3}], "agreement": {"margin": 0.5, "all methods": {"on_each_member's_sign": {"agree": 3, "disagree": 0}, "on_each_pair's_order": {"agree": 3, "disagree": 0}}, "PBEsol against r²SCAN+rVV10": {"on_each_member's_sign": {"agree": 3, "disagree": 0}, "on_each_pair's_order": {"agree": 3, "disagree": 0}, "mean_difference": -7.53, "mean_absolute_difference_as_percent_of_the_mean_size": 25.7, "mean_absolute_difference_in_changes_between_members_as_percent_of_their_mean_size": 35.5}, "LDA against r²SCAN+rVV10": {"on_each_member's_sign": {"agree": 3, "disagree": 0}, "on_each_pair's_order": {"agree": 3, "disagree": 0}, "mean_difference": -1.3, "mean_absolute_difference_as_percent_of_the_mean_size": 6.0, "mean_absolute_difference_in_changes_between_members_as_percent_of_their_mean_size": 13.2}}}, {"quantity": "the permittivity between fields of ±1 MV/cm along the most polarisable axis", "methods_and_checks": [{"for": ["n = 0"], "about": "DFT in VASP at 0 K, in small ordered cells, from structures that the learned potential PET-MAD proposed. Each functional has its own relaxations. Of the checks against measurements that bear on such cells, r²SCAN+rVV10 passed none and missed 1, as the members' records say."}, {"for": ["n = 1 in 4 formula units, Sr₇LaTi₃AlO₁₆", "n = 2 in 4 formula units, Sr₆La₂Ti₂Al₂O₁₆"], "about": "DFT in VASP at 0 K, in small ordered cells, from structures that the learned potential PET-MAD proposed. Each functional has its own relaxations. Of the checks against measurements that bear on such cells, r²SCAN+rVV10 passed none and missed 1, as the members' records say. A doped cell is one arrangement in one shape of cell, either of which can decide the sign of a change."}], "members": [{"member": "n = 0", "r²SCAN+rVV10": 67.4, "PBEsol": 82.1, "LDA": 65.8}, {"member": "n = 1 in 4 formula units, Sr₇LaTi₃AlO₁₆", "note": "As the cell repeats, its added La and Al atoms form endless rows of sites under 4 Å apart. Its own record lists a doubt.", "r²SCAN+rVV10": 43.8, "PBEsol": 61.4, "LDA": 47.7}, {"member": "n = 2 in 4 formula units, Sr₆La₂Ti₂Al₂O₁₆", "note": "As the cell repeats, its added La and Al atoms form endless rows of sites under 4 Å apart.", "r²SCAN+rVV10": 26.2, "PBEsol": 33.8, "LDA": 28.8}], "agreement": {"margin": 2.0, "all methods": {"on_each_member's_sign": {"agree": 3, "disagree": 0}, "on_each_pair's_order": {"agree": 3, "disagree": 0}}, "PBEsol against r²SCAN+rVV10": {"on_each_member's_sign": {"agree": 3, "disagree": 0}, "on_each_pair's_order": {"agree": 3, "disagree": 0}, "mean_difference": 13.3, "mean_absolute_difference_as_percent_of_the_mean_size": 29.0, "mean_absolute_difference_in_changes_between_members_as_percent_of_their_mean_size": 24.3}, "LDA against r²SCAN+rVV10": {"on_each_member's_sign": {"agree": 3, "disagree": 0}, "on_each_pair's_order": {"agree": 3, "disagree": 0}, "mean_difference": 1.63, "mean_absolute_difference_as_percent_of_the_mean_size": 5.9, "mean_absolute_difference_in_changes_between_members_as_percent_of_their_mean_size": 13.3}}}, {"quantity": "the gap, in eV", "methods_and_checks": [{"for": ["n = 0"], "about": "DFT in VASP at 0 K, in small ordered cells, from structures that the learned potential PET-MAD proposed. Each functional has its own relaxations, but for the hybrids and any G₀W₀, which are on the r²SCAN+rVV10 structures. Of the checks against measurements that bear on such cells, HSE06 passed 1 and missed none, as the members' records say."}, {"for": ["n = 1 in 4 formula units, Sr₇LaTi₃AlO₁₆", "n = 2 in 4 formula units, Sr₆La₂Ti₂Al₂O₁₆"], "about": "DFT in VASP at 0 K, in small ordered cells, from structures that the learned potential PET-MAD proposed. Each functional has its own relaxations, but for the hybrids and any G₀W₀, which are on the r²SCAN+rVV10 structures. Of the checks against measurements that bear on such cells, HSE06 passed 1 and missed none, as the members' records say. A doped cell is one arrangement in one shape of cell, either of which can decide the sign of a change."}], "members": [{"member": "n = 0", "r²SCAN+rVV10": 2.43, "PBEsol": 2.0, "LDA": 1.99, "HSE06": 3.55, "dielectric-dependent hybrid": 3.82, "G₀W₀": 4.24}, {"member": "n = 1 in 4 formula units, Sr₇LaTi₃AlO₁₆", "note": "As the cell repeats, its added La and Al atoms form endless rows of sites under 4 Å apart. Its own record lists a doubt.", "r²SCAN+rVV10": 2.28, "PBEsol": 1.87, "LDA": 1.85, "HSE06": 3.39, "dielectric-dependent hybrid": 3.74}, {"member": "n = 2 in 4 formula units, Sr₆La₂Ti₂Al₂O₁₆", "note": "As the cell repeats, its added La and Al atoms form endless rows of sites under 4 Å apart.", "r²SCAN+rVV10": 3.5, "PBEsol": 3.09, "LDA": 3.1, "HSE06": 4.75, "dielectric-dependent hybrid": 5.2}], "agreement": {"margin": 0.02, "all methods": {"on_each_member's_sign": {"agree": 3, "disagree": 0}, "on_each_pair's_order": {"agree": 3, "disagree": 0}}, "PBEsol against r²SCAN+rVV10": {"on_each_member's_sign": {"agree": 3, "disagree": 0}, "on_each_pair's_order": {"agree": 3, "disagree": 0}, "mean_difference": -0.417, "mean_absolute_difference_as_percent_of_the_mean_size": 15.2, "mean_absolute_difference_in_changes_between_members_as_percent_of_their_mean_size": 1.6}, "LDA against r²SCAN+rVV10": {"on_each_member's_sign": {"agree": 3, "disagree": 0}, "on_each_pair's_order": {"agree": 3, "disagree": 0}, "mean_difference": -0.423, "mean_absolute_difference_as_percent_of_the_mean_size": 15.5, "mean_absolute_difference_in_changes_between_members_as_percent_of_their_mean_size": 3.3}, "HSE06 against r²SCAN+rVV10": {"on_each_member's_sign": {"agree": 3, "disagree": 0}, "on_each_pair's_order": {"agree": 3, "disagree": 0}, "mean_difference": 1.16, "mean_absolute_difference_as_percent_of_the_mean_size": 42.4, "mean_absolute_difference_in_changes_between_members_as_percent_of_their_mean_size": 11.5}, "dielectric-dependent hybrid against r²SCAN+rVV10": {"on_each_member's_sign": {"agree": 3, "disagree": 0}, "on_each_pair's_order": {"agree": 3, "disagree": 0}, "mean_difference": 1.52, "mean_absolute_difference_as_percent_of_the_mean_size": 55.4, "mean_absolute_difference_in_changes_between_members_as_percent_of_their_mean_size": 25.4}}}]}